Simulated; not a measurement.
{"material": "amorphous Si₀.₈Sc₀.₂O₁.₆₃N₀.₁₈ on monolayer WS₂", "family": "amorphous insulators on monolayer channels", "design": {"channel": "WS2", "host": "Si", "guest": "Sc", "share": 0.2, "nitrogen": 0.1}, "what": "band alignment of amorphous Si₀.₈Sc₀.₂O₁.₆₃N₀.₁₈ and monolayer WS₂, as the mean of 16 stacks", "method": "A stack is periodic, with one perfect trigonal prismatic sheet of 12 formula units between the two faces of a film of the insulator. The film was melted and quenched alone by the learned potential PET-MAD, with every mass set to 25 u, and four hydrogens on each face, which extra anions balance (two H₂O in an oxide). Restraints kept it within 21 Å, the anions apart, and each hydrogen on an anion near its face. That potential, with D3's dispersion, laid the sheet on the film and set the stack's height. Then r²SCAN+rVV10 relaxed its atoms for up to about eight steps at Γ, and r²SCAN at one other k-point lined up the sheet and the film's middle by the potentials at their atoms. The insulator's edges are medians over 6 cells of the glass alone, which PET-MAD quenched and r²SCAN relaxed. They are from PBE0 with 1/ε∞ of exact exchange, in one snapshot of PET-MAD's zero-point and 300 K vibrations. The sheet is cut from the 2H crystal, as r²SCAN+rVV10 relaxes that. Its edges are the free sheet's in HSE06, each moved as spin–orbit coupling moves r²SCAN's. The code is our DFT code, but for the crystal, the spin–orbit shifts and the glass's ε∞, which are VASP's. The optical permittivity is from r²SCAN in VASP.", "check_against_measurements": {"summary": "This method failed its check, against 20 barriers for holes by photoemission on MoS₂ and WS₂ of one or more layers. A change of insulator was 1.31 eV off (root mean square), where 0.5 was allowed and predicting no change gives 1.28. The values were 1.0 eV off, and the worst, one each of TiO₂ and ZnO, 2.5 eV. Three changes of channel on silica were 0.95 eV off, against 0.57. Six conduction edges by internal photoemission were from 0.4 eV too low to 1.4 eV too high. These figures are from before hydrogen was tethered to the anions in the melt. The channel's gap, which the barrier for electrons subtracts, is unchecked, as are the density, the permittivity and the bonds.", "properties": {}}, "caveats": ["The barriers rest on the dipoles of the film's faces, which the potential and the assumed amount of hydrogen set, and the standard errors leave that out. The potential feels no long-range field, and nothing keeps a film unpolarised. So a stack's barriers are for the film's middle, between faces whose own can differ by 2 eV. An insulator that is grown on a sheet may meet it quite differently, and its screening of the sheet's gap isn't included.", "A stack has a gap if r²SCAN gives it over 0.3 eV at its one k-point. The others are averaged in, and the mean is unsound if they are the majority.", "By our own rule, a cell is partly crystallised if its cations' strongest Bragg peak is over half a perfect crystal's. Glassy ones have 0.15 to 0.4 of it, and some lie between.", "The hybrid's gaps of these glasses can miss those of real films by about 2 eV either way. Silica's is 9.9 eV against a measured 8.9 (Afanas'ev and Stesmans, 2000).", "The quick quench leaves defects in some films, such as molecules of water, or silicon with under four anions."], "against_photoemission": "This very pair wasn't compared. In the check's SiO₂ on monolayer WS₂, the barrier for holes is 0.97 eV above one group's measured value. In the check's SiO₂ on multilayer WS₂, the insulator's conduction edge over the channel's valence edge is 0.59 eV above one group's measured value, and the barrier for holes is 0.85 eV above one group's measured value. Nitrogen moves the valence edge, and this design may miss by another amount.", "percent_of_stacks_with_a_gap": 93.75, "channel_gap_ev": 2.09, "values": {"electron_barrier_ev": 2.322, "hole_barrier_ev": 3.002, "insulator_gap_ev": 7.414, "density_g_cm3": 2.498, "optical_permittivity": 2.56}, "standard_errors_of_sampling": {"electron_barrier_ev": 0.186, "hole_barrier_ev": 0.158, "insulator_gap_ev": 0.19, "density_g_cm3": 0.011, "optical_permittivity": 0.011}, "standard_deviation_between_stacks_ev": 0.502, "with_the_glass_edges_from": {"r2scan": {"electron_barrier_ev": 1.27, "hole_barrier_ev": 1.372}, "hse06": {"electron_barrier_ev": 1.752, "hole_barrier_ev": 2.066}, "dielectric_dependent_pbe0_at_rest": {"electron_barrier_ev": 2.715, "hole_barrier_ev": 3.308}}, "partly_crystallised_but_counted_with_the_rest": {"stacks": "0 of 16", "cells_of_the_glass": "0 of 6"}, "estimate_for_four_sheets": {"how": "No such stack was calculated. Four free sheets' edges are placed by the potentials at their outermost sheet's atoms, in the monolayer's line-up. They are from a 6×6 k-mesh, which can widen the gap by about 0.1 eV.", "electron_barrier_ev": 2.357, "hole_barrier_ev": 3.383, "channel_gap_ev": 1.674}, "definitions": "The barrier for holes is the channel's valence edge less the insulator's, and that for electrons is the insulator's conduction edge less the channel's. By our own rule, the glass's valence edge passes over one filled level for every 20 anions, which in oxides usually puts it 0.2 to 0.7 eV under the highest, and with nitrogen can put it further. Its conduction edge passes over up to as many empty levels that are spread over fewer than ten atoms.", "run_times": ["r²SCAN and HSE06 on the channel in our DFT code, 2 runs (3 to 12 atoms): 22 to 28 s each on 16 vCPUs (AMD EPYC, Intel Xeon).", "melt, quench and vibrations of the glass with PET-MAD, 6 runs (115 atoms): 2,435 to 3,350 s each on 4 vCPUs (AMD EPYC).", "r²SCAN relaxation of the glass in our DFT code, 6 runs (115 atoms): 192 to 335 s each on 16 vCPUs (AMD EPYC, Intel Xeon).", "levels of the glass in our DFT code, once with HSE06 and twice with dielectric-dependent PBE0, 6 runs (115 atoms): 290 to 438 s each on 16 vCPUs (AMD EPYC, Intel Xeon).", "melt and quench of the film with PET-MAD, 16 runs (138 atoms): 1,640 to 3,839 s each on 4 vCPUs (AMD EPYC).", "relaxation of the sheet on the film with PET-MAD and D3, 16 runs (174 atoms): 450 to 1,031 s each on 4 vCPUs (AMD EPYC).", "r²SCAN+rVV10 relaxation of the stack in our DFT code, 16 runs (174 atoms): 57 to 226 s each on 16 vCPUs (AMD EPYC, Intel Xeon)."]}